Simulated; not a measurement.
{"formula": "AgTlAt2", "space_group": "I4/mcm", "property": "band gap", "method": {"name": "HSE06, without phonons or spin–orbit coupling, but for the values that name the coupling", "program": "dft", "known_error": "In our tests on ten halides of Tl or Pb, HSE06 without spin–orbit coupling missed the measured gap by 0.3 eV on average, either way."}, "notes": ["The change that spin–orbit coupling makes to the gap is from HSE06 made self-consistent with it.", "In our tests on five halides of Tl or Pb, HSE06's gap with the coupling was 0.4 to 1.0 eV narrower than the measured one.", "Coordinates of k are in the reciprocal axes of the conventional cell.", "The remaining notes are on the crystal's structure and ground state.", "Nearly all the compounds of At from which the hull is built are copies of like elements' compounds, so a missing competing phase is likelier than usual.", "Spin–orbit coupling, left out unless a result names it, is strong in At. In our r²SCAN tests it raised four astatides' formation energies by 0.2 eV per At atom, lowered KAtF₄'s by as much, and narrowed the astatides' gaps by up to 0.9 eV.", "The ground state's two gaps alone don't show whether spin–orbit coupling has inverted the bands."], "caution": "Some of these results are doubtful; see the notes after them.", "values": {"band_gap_eV": 1.59, "gap_type": "direct", "valence_top_at": "zone-boundary point k = (1, 0, 0)", "conduction_bottom_at": "zone-boundary point k = (1, 0, 0)", "least_direct_gap_eV": 1.59, "band_gap_with_spin_orbit_eV": 1.03, "least_direct_gap_with_spin_orbit_eV": 1.03}, "structure": {"cell": {"a": 8.449, "c": 7.834}, "sites": [["Ag", "4b", 0, 0.5, 0.25], ["Tl", "4a", 0, 0, 0.25], ["At", "8h", 0.1846, 0.6846, 0]], "relaxed_in": "r²SCAN+rVV10", "starting_structure": "a guess, made by putting other elements into another crystal's structure, with its cell estimated from like compounds, by learned potentials and a fit to DFT's volumes"}, "ground_state": {"method": "r²SCAN+rVV10", "program": "dft", "energy_above_hull_meV_per_atom": 6, "band_gap_eV": 1.4, "band_gap_with_spin_orbit_eV": 0.88, "magnetic_order": "none"}, "notes_on_the_results": {"notes": ["In so narrow a gap the coupling may have inverted the bands, which this calculation doesn't check."]}, "run_times": {"this_property": ["HSE06 single point with band energies, 2 runs (8 atoms): 32 s (45 k-points, bands at 4 k-points) and 45 s (4×4×4 k-mesh, bands at 1 k-point) on 16 vCPUs (Intel Xeon).", "HSE06+SOC single point with band energies (8 atoms, 45 k-points, bands at 1 k-point): 4.5 min on 32 vCPUs (Intel Xeon).", "Together these used 2.7 vCPU-hours."]}}